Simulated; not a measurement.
{"formula": "Ni5P2", "space_group": "P6_3cm", "property": "orbital make-up of the electronic states", "method": {"name": "r²SCAN, with Löwdin's projections of the states", "program": "our DFT code", "known_error": "In our tests on 61 crystals, our DFT code and VASP agreed within 0.05 eV on a centre and 1 point on a share nine times in ten, but another choice of orbitals often changes a share by 10 to 60% of itself, and typically moves a centre by 0.1 eV, or by 0.3 for an early metal's d and 0.7 for a metal's p."}, "notes": ["Our DFT code projects the states on free atoms' orbitals, made orthogonal by Löwdin's method, and our own script averages over energy, so counts and shares are approximate.", "A shell's centre is the mean energy of the middle 80% of its filled states, over all its element's atoms, and its marks are the means around their 10% and 90% points. Its count includes its share of the bonds, so a formally empty shell has one too.", "Energies are from the Fermi level, and states are counted down to −12 eV, or −17 for P 3p. A shell may have gaps between its marks, so its centre is a mean and needn't be a level. Weight in a distant band can pull a mark far out, and the centre too.", "Densities of states are of both spins, and are converged to about 5%, except beside narrow peaks and in dips. Those at the Fermi level are averaged over about 0.1 eV, so beside a steep edge they take in its tail.", "The rest of the states lies in shells that aren't named, such as most elements' outer s, or in no orbital, as between the atoms. Most metals' empty p shells aren't projected on, so their neighbours' counts and shares take in part of that weight."], "values": {"filled_shells": {"Ni 3d": {"electrons_per_atom": 8.9, "centre_eV": -2.31, "lower_mark_eV": -4.6, "upper_mark_eV": -0.8}, "P 3p": {"electrons_per_atom": 3.8, "centre_eV": -6.02, "lower_mark_eV": -8.0, "upper_mark_eV": -2.5}}, "states_at_the_fermi_level_per_eV_per_atom": 0.38, "mean_states_per_eV_per_atom_in_ranges_from_the_fermi_level": {"−1.5 to 0 eV": 1.35, "−0.3 to 0 eV": 0.57, "0 to 0.3 eV": 0.36, "0 to 1.5 eV": 0.41}, "shares_at_the_fermi_level_percent": {"Ni 3d": 74, "P 3p": 16, "the rest": 10}, "states_at_the_fermi_level_per_eV_per_atom_of_its_element": {"Ni 3d": 0.39, "P 3p": 0.22}}, "structure": {"cell": {"a": 6.515, "c": 12.131}, "sites": [["Ni", "2a", 0, 0, 0], ["Ni", "4b", "1/3", "2/3", 0.1385], ["Ni", "6c", 0.2332, 0, 0.1727], ["Ni", "6c", 0.3085, 0, 0.3804], ["Ni", "6c", 0.3826, 0, 0.7702], ["Ni", "6c", 0.383, 0, 0.9892], ["P", "2a", 0, 0, 0.3093], ["P", "4b", "1/3", "2/3", 0.3398], ["P", "6c", 0.3252, 0, 0.5734]], "relaxed_in": "r²SCAN", "starting_structure": "a calculated one from the Materials Project"}, "ground_state": {"method": "r²SCAN", "program": "our DFT code", "energy_above_hull_meV_per_atom": 17, "magnetic_order": "none"}, "notes_on_the_results": {"notes": ["Within 1.5 eV of the Fermi level the density of states, per eV and atom and averaged over about 0.1 eV, is highest (2.13) at −1.30 eV. Within 1.5 eV of the Fermi level it is lowest (0.30) at +0.70 eV."]}, "run_times": {"this_property": ["Our DFT code, r²SCAN single point with density of states (42 atoms, 147 k-points, 864-point k-mesh for the density of states): 3.5 min on 16 vCPUs (AMD EPYC)."]}}